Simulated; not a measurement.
{"formula": "Sr2CaWO6", "space_group": "Pmmn", "property": "band gap under pressure", "method": {"name": "r²SCAN, from cells of slightly less and more volume with the shape and atoms relaxed, at 0 K", "program": "dft", "known_error": "In our tests of r²SCAN on nine mostly stiff crystals without moments, the gap's dE/d ln V was on average 1.0 eV from the measured one and its dE/dP 7 meV per GPa, though a soft crystal's error per GPa can be many times that."}, "notes": ["The slopes leave out spin–orbit coupling, which can change them.", "The remaining notes are on the crystal's structure and ground state.", "A real form can lie above another if it is made at high pressure or temperature. DFT can also misrank two forms, as r²SCAN puts rutile above anatase, and hcp Co above bcc.", "In a wide-gap oxide of Ti, V, Nb, Ta, Mo or W, the gap in r²SCAN is typically 0 to 15% below the measured edge of absorption, by our tests."], "caution": "Some of these results are doubtful; see the notes after them.", "structure": {"origin_choice": 2, "cell": {"a": 5.78, "b": 8.243, "c": 5.98}, "sites": [["Sr", "4e", 0.25, 0.0115, 0.2105], ["Ca", "2a", 0.25, 0.25, 0.731], ["W", "2b", 0.25, 0.75, 0.7589], ["O", "4e", 0.25, 0.5186, 0.7777], ["O", "4f", 0.5089, 0.25, 0.4519], ["O", "4f", 0.5191, 0.25, 0.0019]], "relaxed_in": "r²SCAN", "starting_structure": "a calculated one from the Materials Project"}, "values": {"gap_slope_with_pressure_meV_per_GPa": null, "gap_slope_with_log_volume_eV": null, "least_direct_gap_slope_with_log_volume_eV": null, "hydrostatic_bulk_modulus_GPa": 98.2}, "ground_state": {"method": "r²SCAN", "program": "dft", "energy_above_hull_meV_per_atom": 65, "band_gap_eV": 3.31, "band_gap_with_spin_orbit_eV": 3.29, "magnetic_order": "none"}, "notes_on_the_results": {"notes": ["With 2% less and more volume (steps of 0.02 in ln V), and the shape and atoms relaxed, the pressure changes by +2.09 and −1.84 GPa, which is a bulk modulus of 98.2 GPa. Each 1% of volume changes a by 0.09%, b by 0.26% and c by 0.66%.", "The r²SCAN gap changes by +25 meV when squeezed and by −37 meV when stretched. Those make no single slope. The squeezed side alone gives a dE/d ln V of −1.25 eV and the stretched side −1.83, and neither counts as a result.", "The least direct gap changes by +5 meV when squeezed and by −15 meV when stretched. Those make no single slope. The squeezed side alone gives a dE/d ln V of −0.27 eV and the stretched side −0.75, and neither counts as a result.", "A small strain leads to a lower energy, so the structure may be unstable, and these results are for it with its symmetry kept.", "The remaining notes are on the crystal's structure and ground state.", "The crystal's relaxation began in space group Pmm2 with 20 atoms in the primitive cell, and ended within 0.03 Å of the higher symmetry of space group Pmmn.", "The crystal lies 65 meV per atom above another structure of this formula, a measured one (COD 2104688) in space group P2_1/c."]}, "run_times": {"this_property": ["r²SCAN relaxation in a fixed cell, 8 runs (20 atoms, 150 k-points): from 12 s (1 step) to 30 s (6 steps) on 16 vCPUs (AMD EPYC), summing to 3.2 min.", "r²SCAN single point with band energies, 3 runs (20 atoms, 36 k-points): from 10 s (bands at 48 k-points) to 12 s (bands at 49 k-points) on 16 vCPUs (AMD EPYC), summing to 32 s.", "Together these used 59 vCPU-minutes."]}}